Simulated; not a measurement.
{"material": "amorphous SiO₂/largely crystalline HfO₂ with an oxide layer of 50% Sr and 50% Y", "family": "dipole layers between amorphous silica and largely crystalline hafnia", "design": {"dopant": "Sr", "codopant": "Y", "share": 50}, "added_cations_1e14_per_cm2": {"Sr": 3.63, "Y": 3.63}, "method": "Learned potentials made this structure. NEP89 quenched the two films, and PET-MAD relaxed them, and then, with every mass set to 25 u, melted the middle of the stack at 5000 K, held it at 3200 K for 4.5 ps, cooled it to 1400 K in 9 ps and then to 100 K, and relaxed it. r²SCAN at 500 eV (PAW, Γ point, dipole correction) then relaxed it for up to 12 steps, towards 0.12 eV/Å. Atoms tagged 0 stayed where the potentials put them, and those tagged 2 moved as one body. The undoped stacks' and crystalline oxides' values were calculated beforehand in the DFT code, with the same PAW files. A threshold shift is the vacuum step of a blank, which is the same stack with a layer of HfO₂, less this stack's.", "check_against_measurements": "This method missed its check: for six elements, differences between mean shifts were 0.32 V off, where 0.25 was allowed and predicting no change gives 0.44. That supports a large change's direction, and not its size. The other quantities are unchecked. Measured with Sr alone, in other stacks: the most negative of five caps of unknown dose (Kirsch et al., Applied Physics Letters, 2008), whose shifts were 0.25 to 0.6 V in size (Sivasubramani et al., VLSI Symposium 2007). Measured with Y alone, in other stacks: −0.14 V for 0.1 nm of its oxide, and −0.22 V for 0.7 nm (Zheng et al., IEEE Transactions on Electron Devices, 2022).", "limits": "There is no silicon channel, gate metal or fixed charge, and the layer was put at the interface by hand. The potentials have no explicit long-range electrostatics. PET-MAD's energies favour large dipoles more than r²SCAN's do, so it probably exaggerates differences between layers. The slab's free faces can set its gap. The melt's height is fixed by an assumed volume for each oxide, which the added thickness mostly repeats.", "note": "This is one small glass. Its step scatters from glass to glass by 0.6 to 1.2 V, depending on the layer, so only the mean of many is a prediction. A state's shares are as the DFT code divides it among the atoms, and another division would give other shares.", "zero_of_the_shifts": "The blank only adds HfO₂ to HfO₂, which should shift nothing, yet its vacuum step lies 0.26 ± 0.05 V from that of the stack with no layer, for an unknown cause. So the zero of these shifts is unsure by about that much, and those from the blank were mostly more negative than the measured ones.", "threshold_shift_of_all_cells_V": {"mean": -0.611, "standard_error": 0.078, "cells": 128, "mean_from_the_stack_with_no_layer": -0.346}, "r2SCAN": {"vacuum_step_hafnia_less_silica_eV": -0.197, "slab_gap_eV": 4.034, "highest_filled_state_shares": {"Si": 0.03, "O": 0.94, "Hf": 0.0, "Sr": 0.02, "Y": 0.01}, "lowest_empty_state_shares": {"Si": 0.01, "O": 0.41, "Hf": 0.56, "Sr": 0.0, "Y": 0.02}, "threshold_shift_V": -1.669, "largest_force_left_eV_per_angstrom": 0.114, "dopants": {"Sr": {"effective_coordination_number": 4.53, "oxygen_bond_angstrom": 2.471, "share_of_its_oxygens_on_Si": 0.69, "share_of_its_oxygens_on_Hf": 0.38}, "Y": {"effective_coordination_number": 5.57, "oxygen_bond_angstrom": 2.254, "share_of_its_oxygens_on_Si": 0.3, "share_of_its_oxygens_on_Hf": 0.75}}, "Si_O_Si_bridges": 42, "oxygens_on_one_Si": 12, "O_O_bonds": 0}, "structure_from_the_learned_potentials": {"cell_angstrom": [10.5, 10.5, 29.0], "elements": "Si O O O O Si O Si O O O O O O O O Si O O O O Si Si O Si Si Si Si O O O O O O O O O Si O O O Si Si O O O Si O Si Si Si Si O O Si O O O O O O O Si Si O O Si Si O Si O O O O O O O Hf O O O O O O Hf Hf Hf Hf Hf Hf Hf O O Hf Hf Hf Hf Hf Hf Hf Hf Hf Hf O O O O O Hf O O O Hf O O Hf O O O O O O O O O O O O O Hf O O Hf O O O O O Hf O O O O O Sr Sr O Y O O Sr O O O Y O Sr O Y O Y O", "tags": "000001100110010111111111100010001000000110111110011101001001010011111110221112121112121112222121111112212212211121221112221222122211222211122112111111111111111111", "positions_angstrom": [[9.438, 1.567, 7.27], [3.667, 6.087, 7.429], [10.252, 8.343, 5.649], [7.912, 2.169, 7.422], [0.241, 3.894, 8.551], [10.237, 9.032, 11.588], [6.752, 0.78, 11.532], [0.986, 3.529, 7.177], [6.335, 0.138, 7.184], [4.071, 10.165, 12.905], [5.391, 7.975, 11.606], [3.45, 8.221, 8.952], [4.907, 9.695, 5.292], [1.596, 2.058, 10.64], [9.073, 8.654, 8.148], [3.28, 3.833, 11.652], [1.491, 6.614, 11.707], [6.859, 5.809, 11.485], [0.725, 5.556, 10.578], [4.437, 7.848, 14.079], [1.086, 8.185, 11.451], [6.125, 6.946, 10.612], [6.909, 0.495, 13.142], [3.008, 6.481, 11.271], [10.036, 4.943, 9.672], [6.342, 1.71, 7.539], [2.511, 9.424, 8.362], [1.383, 8.343, 5.852], [0.525, 0.301, 14.542], [2.467, 2.821, 7.3], [5.47, 8.047, 7.232], [5.261, 2.635, 6.723], [8.412, 0.69, 13.785], [9.355, 0.16, 6.489], [1.267, 4.969, 6.503], [10.402, 2.577, 6.414], [9.43, 6.233, 8.889], [3.481, 10.419, 5.704], [10.253, 1.352, 8.664], [1.8, 10.315, 9.433], [5.106, 6.307, 9.456], [2.72, 5.62, 6.182], [4.035, 8.415, 15.658], [8.846, 4.244, 10.518], [5.978, 1.777, 9.101], [2.292, 0.998, 16.574], [2.915, 2.287, 11.716], [7.583, 8.795, 5.904], [6.082, 9.27, 6.369], [5.814, 1.856, 10.717], [4.989, 8.909, 12.914], [8.723, 7.629, 9.32], [2.229, 6.995, 5.419], [10.328, 0.063, 11.033], [9.071, 9.065, 6.56], [2.196, 9.582, 5.134], [2.605, 1.919, 13.221], [1.453, 8.596, 7.458], [3.56, 4.339, 5.516], [7.126, 7.605, 9.522], [3.37, 10.364, 7.344], [9.178, 8.18, 10.735], [4.518, 7.212, 8.241], [3.714, 2.834, 6.203], [6.53, 9.404, 13.41], [8.024, 4.038, 13.11], [9.576, 10.136, 14.267], [7.584, 4.31, 11.61], [0.365, 3.143, 18.24], [0.706, 0.888, 9.949], [4.24, 1.608, 10.961], [3.457, 1.497, 5.273], [0.294, 9.743, 21.84], [3.798, 1.97, 22.048], [2.4, 8.423, 16.035], [4.11, 1.025, 18.784], [3.874, 8.615, 18.355], [7.297, 0.497, 23.428], [5.581, 6.126, 20.196], [7.293, 9.743, 21.841], [8.887, 3.322, 20.044], [3.872, 5.99, 18.232], [5.614, 3.392, 20.093], [5.545, 6.904, 23.859], [7.114, 4.86, 19.761], [3.796, 0.496, 23.427], [9.056, 1.958, 18.479], [7.504, 9.69, 19.721], [0.897, 10.009, 16.333], [2.045, 8.334, 22.324], [9.046, 3.088, 22.344], [9.044, 4.462, 23.813], [2.047, 1.647, 23.864], [9.233, 7.166, 17.959], [5.546, 8.334, 22.324], [0.234, 9.866, 19.69], [2.174, 2.01, 18.34], [4.562, 4.911, 16.483], [5.454, 7.341, 18.532], [3.69, 4.668, 19.783], [3.641, 9.924, 19.789], [7.295, 5.754, 23.438], [3.795, 5.754, 23.438], [5.001, 7.289, 16.432], [9.045, 6.903, 23.859], [5.544, 9.708, 23.791], [8.914, 5.806, 19.468], [2.043, 4.462, 23.813], [5.546, 3.086, 22.345], [7.171, 0.75, 18.573], [8.908, 6.474, 16.212], [9.139, 0.539, 20.038], [0.295, 5.753, 23.437], [1.977, 5.77, 19.982], [3.793, 4.494, 21.859], [0.296, 0.497, 23.427], [7.888, 2.769, 17.07], [5.596, 8.912, 20.146], [0.285, 8.602, 17.97], [0.294, 4.495, 21.858], [5.545, 4.462, 23.812], [7.296, 4.496, 21.858], [2.903, 5.164, 15.576], [0.296, 1.972, 22.048], [9.048, 9.706, 23.792], [2.044, 6.903, 23.857], [5.075, 2.891, 16.048], [3.796, 7.218, 22.042], [0.294, 7.217, 22.04], [9.046, 8.333, 22.324], [0.419, 5.896, 17.923], [5.869, 5.148, 14.929], [2.047, 3.086, 22.344], [9.046, 1.646, 23.866], [7.295, 7.217, 22.041], [7.297, 1.972, 22.05], [2.099, 3.277, 20.199], [6.342, 5.182, 17.925], [0.283, 4.661, 19.598], [5.548, 1.646, 23.866], [2.046, 9.709, 23.792], [1.973, 8.6, 20.19], [9.148, 8.491, 20.142], [3.791, 9.742, 21.839], [0.531, 5.447, 15.311], [2.974, 4.769, 9.682], [4.658, 9.867, 15.77], [7.036, 3.303, 14.974], [3.601, 3.508, 18.08], [6.033, 1.585, 13.939], [7.106, 7.366, 15.001], [0.034, 0.614, 17.879], [9.379, 9.39, 15.694], [6.375, 3.335, 11.107], [5.688, 2.267, 18.055], [1.877, 0.578, 19.758], [3.79, 5.444, 13.304], [1.191, 6.119, 13.186], [3.911, 1.12, 14.699], [7.342, 8.153, 18.234], [2.094, 7.269, 18.342], [9.642, 9.02, 13.083]]}, "structure_after_r2SCAN": {"cell_angstrom": [10.5, 10.5, 29.0], "elements": "Si O O O O Si O Si O O O O O O O O Si O O O O Si Si O Si Si Si Si O O O O O O O O O Si O O O Si Si O O O Si O Si Si Si Si O O Si O O O O O O O Si Si O O Si Si O Si O O O O O O O Hf O O O O O O Hf Hf Hf Hf Hf Hf Hf O O Hf Hf Hf Hf Hf Hf Hf Hf Hf Hf O O O O O Hf O O O Hf O O Hf O O O O O O O O O O O O O Hf O O Hf O O O O O Hf O O O O O Sr Sr O Y O O Sr O O O Y O Sr O Y O Y O", "tags": "000001100110010111111111100010001000000110111110011101001001010011111110221112121112121112222121111112212212211121221112221222122211222211122112111111111111111111", "positions_angstrom": [[9.438, 1.567, 7.27], [3.667, 6.087, 7.429], [10.252, 8.343, 5.649], [7.912, 2.169, 7.422], [0.241, 3.894, 8.551], [10.232, 8.979, 11.55], [6.811, 0.634, 11.412], [0.986, 3.529, 7.177], [6.335, 0.138, 7.184], [4.038, 9.976, 12.86], [5.391, 7.879, 11.517], [3.45, 8.221, 8.952], [4.907, 9.695, 5.292], [1.615, 2.02, 10.633], [9.073, 8.654, 8.148], [3.366, 3.741, 11.571], [1.486, 6.563, 11.706], [6.865, 5.712, 11.442], [0.707, 5.51, 10.588], [4.534, 7.66, 13.997], [1.072, 8.122, 11.401], [6.135, 6.844, 10.558], [6.946, 0.344, 13.028], [2.998, 6.418, 11.254], [10.024, 4.93, 9.663], [6.342, 1.71, 7.539], [2.511, 9.424, 8.362], [1.383, 8.343, 5.852], [0.522, 0.139, 14.486], [2.467, 2.821, 7.3], [5.47, 8.047, 7.232], [5.261, 2.635, 6.723], [8.422, 0.562, 13.73], [9.355, 0.16, 6.489], [1.267, 4.969, 6.503], [10.402, 2.577, 6.414], [9.43, 6.233, 8.889], [3.481, 10.419, 5.704], [10.253, 1.352, 8.664], [1.785, 10.296, 9.43], [5.093, 6.242, 9.414], [2.72, 5.62, 6.182], [4.145, 8.196, 15.595], [8.841, 4.189, 10.474], [5.958, 1.784, 9.088], [2.364, 0.678, 16.44], [2.96, 2.206, 11.687], [7.583, 8.795, 5.904], [6.082, 9.27, 6.369], [5.843, 1.761, 10.707], [5.011, 8.761, 12.855], [8.71, 7.616, 9.298], [2.229, 6.995, 5.419], [10.324, 0.02, 11.022], [9.071, 9.065, 6.56], [2.196, 9.582, 5.134], [2.642, 1.862, 13.196], [1.453, 8.596, 7.458], [3.56, 4.339, 5.516], [7.12, 7.51, 9.462], [3.37, 10.364, 7.344], [9.131, 8.172, 10.713], [4.518, 7.212, 8.241], [3.714, 2.834, 6.203], [6.556, 9.266, 13.301], [8.105, 3.978, 13.085], [9.566, 9.987, 14.231], [7.617, 4.226, 11.598], [0.44, 2.762, 18.103], [0.697, 0.868, 9.95], [4.28, 1.477, 10.977], [3.457, 1.497, 5.273], [0.38, 9.336, 21.672], [3.884, 1.563, 21.88], [2.504, 8.186, 15.9], [4.177, 0.658, 18.668], [3.94, 8.253, 18.188], [7.383, 0.09, 23.261], [5.672, 5.737, 20.046], [7.379, 9.336, 21.674], [8.972, 2.928, 19.896], [3.964, 5.64, 18.104], [5.698, 2.99, 19.924], [5.631, 6.497, 23.692], [7.179, 4.461, 19.59], [3.882, 0.089, 23.259], [9.129, 1.567, 18.346], [7.59, 9.298, 19.56], [0.968, 9.701, 16.197], [2.131, 7.928, 22.156], [9.132, 2.681, 22.176], [9.13, 4.055, 23.645], [2.132, 1.24, 23.696], [9.309, 6.783, 17.802], [5.631, 7.927, 22.156], [0.317, 9.462, 19.535], [2.252, 1.638, 18.241], [4.596, 4.565, 16.376], [5.54, 6.987, 18.396], [3.768, 4.293, 19.633], [3.708, 9.533, 19.635], [7.38, 5.347, 23.271], [3.88, 5.347, 23.27], [5.09, 7.021, 16.306], [9.13, 6.496, 23.691], [5.63, 9.301, 23.623], [8.98, 5.411, 19.302], [2.129, 4.055, 23.645], [5.632, 2.679, 22.177], [7.26, 0.361, 18.423], [8.952, 6.118, 16.046], [9.219, 0.14, 19.891], [0.381, 5.346, 23.269], [2.043, 5.378, 19.79], [3.879, 4.087, 21.691], [0.382, 0.09, 23.259], [7.959, 2.425, 16.955], [5.675, 8.517, 19.98], [0.355, 8.225, 17.778], [0.38, 4.088, 21.69], [5.631, 4.055, 23.645], [7.382, 4.089, 21.69], [2.919, 4.889, 15.504], [0.381, 1.565, 21.881], [9.134, 9.3, 23.624], [2.13, 6.496, 23.69], [5.143, 2.58, 15.928], [3.881, 6.811, 21.874], [0.38, 6.81, 21.873], [9.131, 7.926, 22.156], [0.469, 5.511, 17.745], [5.864, 4.861, 14.796], [2.133, 2.679, 22.176], [9.132, 1.239, 23.698], [7.381, 6.81, 21.873], [7.383, 1.565, 21.882], [2.195, 2.883, 20.047], [6.404, 4.826, 17.757], [0.337, 4.282, 19.434], [5.634, 1.24, 23.698], [2.132, 9.302, 23.624], [2.047, 8.194, 20.011], [9.234, 8.089, 19.963], [3.876, 9.335, 21.671], [0.518, 4.983, 15.163], [2.936, 4.741, 9.656], [4.77, 9.652, 15.691], [7.096, 3.07, 14.894], [3.67, 3.146, 17.931], [6.039, 1.436, 13.773], [7.175, 7.087, 14.857], [0.13, 0.245, 17.758], [9.374, 9.177, 15.612], [6.426, 3.214, 11.149], [5.762, 1.857, 17.909], [1.949, 0.181, 19.62], [3.793, 5.32, 13.264], [1.19, 6.04, 13.174], [3.939, 0.908, 14.627], [7.426, 7.778, 18.069], [2.165, 6.874, 18.138], [9.631, 8.897, 13.031]]}, "run_times": ["melt and quench of 2 cells with the learned potential PET-MAD, 64 runs (162 atoms): 1,998 to 7,492 s each on 4 vCPUs (AMD EPYC, Intel Xeon).", "r²SCAN relaxation, 128 runs (162 atoms): 122 to 1,138 s each on 16 vCPUs (AMD EPYC, Intel Xeon).", "HSE06 single point, 4 runs (162 atoms): 464 to 1,174 s each on 16 vCPUs (AMD EPYC, Intel Xeon)."]}